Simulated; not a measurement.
{"formula": "GdYS3", "space_group": "Pnma", "property": "refractive index and optical absorption", "method": {"name": "r²SCAN by independent particles, moved to HSE06's gap, without excitons, local fields, phonons or spin–orbit coupling", "program": "dft", "known_error": "We have no test on magnets, and in our tests on 54 other crystals with direct gaps over 1.2 eV, it missed the refractive index measured below the gap by 3% on average."}, "notes": ["In a magnet one shift for all transitions is crude, and those within an ion's own shell, which colour many such crystals, are missing. r²SCAN misplaces the f levels of Gd, so the transitions from or to them are unreliable.", "The onsets share the error of HSE06's gap. In our tests on 150 semiconductors to which it gave 1 to 4 eV, HSE06 missed the measured gap by 0.3 eV on average, and was up to about 1 eV too narrow in ionic ones.", "The remaining notes are on the crystal's structure and ground state.", "The gap in r²SCAN is typically 20 to 30% too narrow, by our tests.", "r²SCAN can choose the wrong magnetic order, or give one to a crystal that really has none."], "caution": "Some of these results are doubtful; see the notes after them.", "values": {"refractive_index_at_long_wavelengths": 2.65, "electronic_permittivity": 7.02, "refractive_index_at_589_nm": 2.89, "refractive_index_at_589_nm_by_polarisation": {"along a": 2.88, "along b": 2.87, "along c": 2.93}, "birefringence_at_long_wavelengths": 0.037, "birefringence_at_589_nm": 0.056, "abbe_number": null, "onset_of_direct_absorption_at_1_per_μm_eV": 2.07, "onset_above_band_gap_eV": 0.51, "onset_of_direct_absorption_at_10_per_μm_eV": 3.04, "direct_absorption_at_589_nm_per_μm": 1.1, "efficiency_of_an_ideal_solar_cell_0.5_μm_thick_by_direct_absorption_percent": 15.0}, "structure": {"cell": {"a": 7.345, "b": 3.92, "c": 15.244}, "sites": [["Gd", "4c", 0.1419, 0.25, 0.2038], ["Y", "4c", 0.2671, 0.25, 0.9572], ["S", "4c", 0.0113, 0.25, 0.3932], ["S", "4c", 0.1505, 0.25, 0.7822], ["S", "4c", 0.3756, 0.25, 0.5663]], "relaxed_in": "r²SCAN", "starting_structure": "a guess, made by putting other elements into another crystal's structure, and relaxing or resizing it with learned potentials"}, "ground_state": {"method": "r²SCAN", "program": "dft", "energy_above_hull_meV_per_atom": 5, "magnetic_order": "antiferromagnetic"}, "notes_on_the_results": {"notes": ["Every transition is moved up by 0.46 eV, which makes the least direct gap 1.60 eV, as in HSE06. The band gap in HSE06 is 1.56 eV, and without phonons nothing is absorbed between the two.", "The transition across r²SCAN's least direct gap, at Γ, is weak: its Kane energy 2|p|²/m is 0.08 eV, as a mean over polarisations (0.11 along a, 0.00 along b and 0.13 along c). That is summed over the 2 transitions within about 0.03 eV of the lowest. The first transition at that point whose mean Kane energy is 1 eV or more lies 0.92 eV higher.", "Direct absorption that is under 1 per μm, but can still matter in a thick piece, begins at the least direct gap of 1.60 eV.", "Some polarisation reaches 1 per μm at 2.01 eV, and at 2.49 eV all of them do, a spread of 0.48 eV. By axis, it is first reached at 2.12 eV along a, 2.49 eV along b and 2.01 eV along c.", "Up to 9 eV, the mean ε₂, smoothed by 0.1 eV, has a peak of 11 at 6.7 eV.", "Light of 589 nm lies above the direct gap, so the index there is the real part of a complex one, which we haven't tested and which can change fast with the wavelength. The mean index rises by 0.1831 from 656 to 486 nm, for an Abbe number of 10.3, which doesn't count, since the crystal absorbs at or near those wavelengths.", "Sunlight (AM1.5G) offers 26.8 mA/cm² above the band gap of 1.56 eV, of which a film 500 nm thick on a mirror, with no reflection at its front, absorbs 13.1. With only the radiative loss of a perfect absorber with that gap, a film's efficiency would be 15.0%.", "The remaining notes are on the crystal's structure and ground state.", "Only estimates put some other structures of this formula higher, so one may still be lower. They rest partly on a stored DFT result in the DFT code's r²SCAN+rVV10, shifted by a fit to the scale of the DFT code's r²SCAN, and partly on a structure that a learned potential relaxed, and DFT didn't."]}, "run_times": {"this_property": ["HSE06 single point with band energies (20 atoms, 24 k-points, bands at 3 k-points, spin-polarised): 59 s on 16 vCPUs (AMD EPYC).", "PBEsol+U single point (20 atoms, 8 k-points, spin-polarised): 8 s on 4 vCPUs (AMD EPYC).", "HSE06 single point (20 atoms, 24 k-points, spin-polarised): 46 s on 16 vCPUs (AMD EPYC).", "r²SCAN single point with independent-particle optics (20 atoms, 100 k-points, 50-point k-mesh for the optics, 245 bands, k·p interpolation between the k-points, spin-polarised): 61 s on 16 vCPUs (AMD EPYC).", "r²SCAN single point with independent-particle optics (20 atoms, 100 k-points, 1 k-point for the optics, 97 empty bands, spin-polarised): 54 s on 16 vCPUs (AMD EPYC).", "Together these used 59 vCPU-minutes."]}}